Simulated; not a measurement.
{"formula": "AgMo2O2(PO4)(P2O7)", "space_group": "P2_1/c", "property": "a calculation that gave no result", "of": {"calculation": "magnetocrystalline anisotropy", "settings": {"functional": "r2SCAN", "self-consistent": false}}, "method": {"name": "magnetocrystalline anisotropy, for the crystal as relaxed in r²SCAN+U (U = 2.7 eV on Mo)", "program": "dft"}, "notes": ["The remaining notes are on the crystal's structure and ground state.", "The gap in r²SCAN+U may be too narrow, but a U on Mo or W can also open a gap in a crystal that is really a metal.", "r²SCAN+U can choose the wrong magnetic order, or give one to a crystal that really has none.", "A U can give moments to a compound with one d electron that really has none, as it does the metal SrVO₃, and VO₂, whose ions really pair."], "structure": {"cell": {"a": 6.398, "b": 22.348, "c": 8.688, "beta": 126.24}, "sites": [["Ag", "4e", 0.0406, 0.1303, 0.2008], ["Mo", "4e", 0.255, 0.7091, 0.0376], ["Mo", "4e", 0.4464, 0.0635, 0.7201], ["P", "4e", 0.0209, 0.0993, 0.799], ["P", "4e", 0.3557, 0.2041, 0.5863], ["P", "4e", 0.4674, 0.5831, 0.3462], ["O", "4e", 0.0608, 0.21, 0.4599], ["O", "4e", 0.0596, 0.6602, 0.7935], ["O", "4e", 0.1341, 0.0581, 0.7264], ["O", "4e", 0.1861, 0.5666, 0.7002], ["O", "4e", 0.1925, 0.7224, 0.4424], ["O", "4e", 0.2464, 0.1132, 0.0192], ["O", "4e", 0.2799, 0.06, 0.4826], ["O", "4e", 0.3159, 0.6243, 0.1774], ["O", "4e", 0.3635, 0.5783, 0.4642], ["O", "4e", 0.4204, 0.1894, 0.4438], ["O", "4e", 0.445, 0.1534, 0.7317], ["O", "4e", 0.484, 0.0231, 0.2092], ["O", "4e", 0.4932, 0.2381, 0.1903]], "relaxed_in": "r²SCAN+U (U = 2.7 eV on Mo)", "starting_structure": "a measured one from the Crystallography Open Database"}, "ground_state": {"method": "r²SCAN+U", "program": "dft", "energy_above_hull_meV_per_atom": 0, "magnetic_order": "ferrimagnetic"}, "notes_on_the_results": {"notes": ["The anisotropy is not settled, since second variation couldn't be solved, and self-consistent runs alone aren't made for an order of so low a symmetry. The finest k-mesh has 12 points, with a smearing of 0.05 eV.", "The remaining notes are on the crystal's structure and ground state.", "Its opposed Mo moments are equal, as in an antiferromagnet, and it counts as ferrimagnetic only because no symmetry relates their sites."]}, "run_times": {"this_calculation": ["r²SCAN single point with force-theorem magnetic anisotropy, stopped by an error (76 atoms, 12 k-points, spin-polarised): 5.6 min on 16 vCPUs (AMD EPYC).", "r²SCAN single point (76 atoms, 12 k-points, spin-polarised): 1.7 min on 16 vCPUs (AMD EPYC).", "pymatgen, Ewald sums of magnetic dipoles: 1 s on 4 vCPUs (Intel Xeon).", "Together these used 2.0 vCPU-hours."]}}